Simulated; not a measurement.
{"formula": "Sr2Ca2IrO6", "space_group": "C2", "property": "relaxed structure and formation energy", "method": {"name": "r²SCAN", "program": "Our DFT code, and our DFT code for spin–orbit coupling, in r²SCAN's locally collinear form", "known_error": "On oxides and halides in our tests, it missed measured formation enthalpies by 0.07 eV per atom and volumes by 1% on average. Its competing phases and elements may have used any of our builds. Put on one zero, their energies agreed within 0.13 meV per atom in nine of ten, but about one magnetic run in fifty ended in another state."}, "notes": ["A learned potential took the relaxation's first steps, and DFT finished it. No distortion of lower symmetry was looked for, except any that an order of spins or orbitals brings, so the crystal may be unstable against one.", "The values with spin–orbit coupling rest on a further run, with no atom moved and the spins started along c. All the others leave it out. In our tests on six compounds, our DFT code and VASP differed by 0.01 eV per atom on average in the coupling's effect on the formation energy.", "The hull is built from a list of measured and predicted phases of these elements, in the same method. Most of those were relaxed by a learned potential and then loosely by DFT, which in a few left the potential's cell as it was.", "In our tests the cohesive energies of 22 transition metals missed by 0.4 eV per atom on average, and a compound carries its elements' errors in proportion.", "A label such as Sr1 counts that element's sites, in the structure's order.", "The formation energy is relative to fcc Sr (ferromagnetic in r²SCAN, unlike the real metal; the moments lower that metal by about 8 meV per Sr atom), fcc Ca, fcc Ir and O₂ molecules.", "Our list of phases has no other structure of this formula, so none was compared.", "The relaxed crystal is itself among the listed phases, one from the Materials Project.", "Its two gaps alone don't show whether spin–orbit coupling has inverted the bands.", "The magnetic orders were compared without spin–orbit coupling, which is strong on Ir, and can change which is lowest.", "r²SCAN can choose the wrong magnetic order, or give one to a crystal that really has none."], "caution": "Some of these results are doubtful; see the notes after them.", "values": {"formation_energy_eV_per_atom": -2.572, "energy_above_hull_meV_per_atom": 21, "cohesive_energy_eV_per_atom": 5.47, "band_gap_eV": 0.05, "gap_is_direct": false, "least_direct_gap_eV": 0.06, "density_g_per_cm3": 5.95, "volume_Å3_per_atom": 13.79, "magnetic_order": "ferromagnetic", "kind_of_order_is_decided_in_this_method": false, "net_moment_μB_per_formula_unit": 1.0, "formation_energy_with_spin_orbit_eV_per_atom": -2.588, "band_gap_with_spin_orbit_eV": 0.3, "dimensions_of_bonding": 3, "is_polar": true, "nearest_neighbours_Å": {"Ir–O": 2.0, "Ca–O": 2.3, "Sr–O": 2.51}, "neighbours": {"Sr1 and Sr3": "8 O at 2.51 to 2.78 Å", "Sr2": "8 O at 2.53 to 2.79 Å", "Ca1 and Ca2": "6 O at 2.30 to 2.36 Å [distorted CaO₆ trigonal prism]", "Ca3": "8 O at 2.38 to 2.90 Å", "Ir": "6 O at 2.00 to 2.08 Å [IrO₆ octahedron]", "O1": "1 Ir at 2.08 Å, 3 Ca (1 at 2.34, 1 at 2.38 and 1 at 2.55 Å) and 2 Sr at 2.58 and 2.73 Å", "O2, O3 and O5": "1 Ir at 2.02 to 2.06 Å, 2 Ca at 2.30 to 2.56 Å and 3 Sr at 2.52 to 2.79 Å", "O4": "1 Ir at 2.03 Å, 2 Ca at 2.33 and 2.80 Å and 3 Sr (1 at 2.51, 1 at 2.55 and 1 at 2.64 Å)", "O6": "1 Ir at 2.00 Å, 3 Ca (1 at 2.35, 1 at 2.51 and 1 at 2.90 Å) and 2 Sr at 2.51 and 2.60 Å"}, "shortest_distances_of_other_pairs_Å": {"Ca–Ir": 2.83, "Sr–Ir": 3.19, "Ca–Ca": 3.43, "Sr–Ca": 3.5, "Sr–Sr": 3.58}, "lowest_mixture_of_other_formulas": [{"formula": "Sr3CaIrO6", "space_group": "R-3c", "share_of_atoms": 0.4, "formation_energy_eV_per_atom": -2.575, "structure_is_from": "the Materials Project"}, {"formula": "Sr2CaIrO6", "space_group": "P2_1/c", "share_of_atoms": 0.364, "formation_energy_eV_per_atom": -2.367, "structure_is_from": "the Materials Project"}, {"formula": "CaO", "space_group": "Fm-3m", "share_of_atoms": 0.218, "formation_energy_eV_per_atom": -3.219, "structure_is_from": "the Materials Project"}, {"formula": "Ir", "share_of_atoms": 0.018}], "energy_above_that_mixture_meV_per_atom": 21}, "structure": {"cell": {"a": 9.468, "b": 9.608, "c": 6.675, "beta": 92.47}, "sites": [["Sr", "2a", 0, 0, 0], ["Sr", "2b", 0, 0.2333, 0.5], ["Sr", "4c", 0.1792, 0.5499, 0.6376], ["Ca", "2a", 0, 0.3652, 0], ["Ca", "2b", 0, 0.8668, 0.5], ["Ca", "4c", 0.1743, 0.6865, 0.1424], ["Ir", "4c", 0.2478, 0.8658, 0.7533], ["O", "4c", 0.0617, 0.7595, 0.8054], ["O", "4c", 0.0691, 0.4752, 0.2945], ["O", "4c", 0.1359, 0.0383, 0.6739], ["O", "4c", 0.1363, 0.1957, 0.1673], ["O", "4c", 0.2329, 0.8007, 0.4625], ["O", "4c", 0.238, 0.422, 0.9584]], "relaxed_in": "r²SCAN", "before_relaxation": {"source": "a calculated one from the Materials Project", "space_group": "C2", "cell": {"a": 9.523, "b": 9.693, "c": 6.756, "beta": 92.23}, "sites": [["Sr", "2a", 0, 0, 0], ["Sr", "2b", 0, 0.2292, 0.5], ["Sr", "4c", 0.1814, 0.5473, 0.6368], ["Ca", "2a", 0, 0.3658, 0], ["Ca", "2b", 0, 0.8634, 0.5], ["Ca", "4c", 0.1791, 0.6846, 0.1392], ["Ir", "4c", 0.2484, 0.8642, 0.7512], ["O", "4c", 0.0648, 0.7584, 0.807], ["O", "4c", 0.0697, 0.4727, 0.2973], ["O", "4c", 0.1343, 0.0363, 0.6731], ["O", "4c", 0.1341, 0.1952, 0.1672], ["O", "4c", 0.2329, 0.7976, 0.4574], ["O", "4c", 0.2365, 0.4268, 0.9607]]}}, "notes_on_the_results": {"notes": ["Through its 8 O, Sr1 shares faces with 4 Ca and 2 Ir, edges with 4 Sr and 3 Ca, and corners with 4 Sr, 2 Ca and 2 Ir. Through its 8 O, Sr2 shares faces with 4 Sr and 2 Ir, edges with 2 Sr and 5 Ca, and corners with 6 Ca and 2 Ir. Through its 8 O, Sr3 shares faces with 2 Sr, 2 Ca and 2 Ir, edges with 2 Sr and 5 Ca, and corners with 4 Sr, 2 Ca and 2 Ir. Through its 6 O, Ca1 shares faces with 2 Ir, edges with 5 Sr and 4 Ca, and corners with 6 Sr. Through its 6 O, Ca2 shares faces with 2 Ir, edges with 7 Sr and 2 Ca, and corners with 2 Sr and 4 Ca (Ca–O–Ca 166 to 168°). Through its 8 O, Ca3 shares faces with 4 Sr and 2 Ir, edges with 3 Sr and 4 Ca, and corners with 2 Sr, 4 Ca and 2 Ir. Through its 6 O, Ir shares faces with 4 Sr and 4 Ca, and corners with 4 Sr and 2 Ca.", "The magnetic order is undecided, since the lowest states are too close to rank with confidence.", "The gap depends on the order: in r²SCAN and on the same k-points, another state, with opposed spins and no net moment, has a gap of 0.27 eV.", "The band gap is indirect, from the zone-boundary point k = (0, 1, 0) to a point near k = (0.67, 0, 0). At their nearest, the two edges' k-points lie 0.22 Å⁻¹ apart. Both edges of the gap belong to the minority spin. The least direct gap within one spin lies at the zone-boundary point k = (0, 1, 0). Here k is in the reciprocal axes of the conventional cell.", "Without a U, the gap in r²SCAN of a compound with moments on an open d shell can be several times too narrow.", "Spin–orbit coupling takes its largest spin moment from 0.47 to 0.12 μB.", "The two runs' gaps are 0.30 eV with the coupling and 0.07 eV without it. The gap with the coupling is given as it stands, so its difference from the ground state's own gap includes the change of PAW data. With the coupling, single spins ended up to 73° from their starting order and axis, so its changes include that.", "With spin–orbit coupling, Ir's spin density can point many ways within each atom, and r²SCAN has no unique form for that. The run with it takes the locally collinear form, which follows the spin's direction at each point. The gap and Ir's spin can depend strongly on that choice, and on the code. The projected form, which is our DFT code's default and takes only the spin along one axis, tends to give narrower gaps, and the multicollinear form wider ones. None is known to be the most accurate. We haven't tested this form's energies or densities of states against another code."]}, "run_times": {"relaxation_and_ground_state": ["The learned potential PET-MAD, first guess at the structure, which DFT may not use (22 atoms): 13 s on 4 vCPUs (AMD EPYC).", "Our DFT code, r²SCAN single point (22 atoms, 32 k-points, spin-polarised): 39 s on 4 vCPUs (AMD EPYC).", "Our DFT code, r²SCAN single point, 17 runs: from 18 s (22 atoms, 96 k-points, light settings) to 6.2 min (44 atoms, 192 k-points, spin-polarised) on 16 vCPUs (AMD EPYC), summing to 19 min.", "Our DFT code, r²SCAN relaxation (22 atoms, 128 k-points, spin-polarised, 8 steps): 1.7 min on 16 vCPUs (AMD EPYC).", "Our DFT code, r²SCAN single point with band energies, 2 runs (22 atoms, 384 k-points, spin-polarised): 77 s (bands at 15 k-points) and 2.0 min (bands at 218 k-points) on 16 vCPUs (AMD EPYC).", "Our DFT code, r²SCAN single point with band energies (22 atoms, 96 k-points, bands at 18 k-points, spin-polarised): 2.1 min on 16 vCPUs (Intel Xeon).", "Our DFT code, r²SCAN+SOC single point with band energies (22 atoms, 96 k-points, bands at 18 k-points, with a search for the band edges over many further k-points): 8.2 min on 16 vCPUs (Intel Xeon).", "Together these used 9.3 vCPU-hours."]}}